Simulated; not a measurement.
{"material": "amorphous SiO₂/largely crystalline HfO₂ with an oxide layer of 75% Ba and 25% Lu", "family": "dipole layers between amorphous silica and largely crystalline hafnia", "design": {"dopant": "Ba", "codopant": "Lu", "share": 25}, "added_cations_1e14_per_cm2": {"Ba": 5.44, "Lu": 1.81}, "method": "Learned potentials made this structure. NEP89 quenched the two films, and PET-MAD relaxed them, and then, with every mass set to 25 u, melted the middle of the stack at 5000 K, held it at 3200 K for 4.5 ps, cooled it to 1400 K in 9 ps and then to 100 K, and relaxed it. r²SCAN at 500 eV (PAW, Γ point, dipole correction) then relaxed it for up to 12 steps, towards 0.12 eV/Å. Atoms tagged 0 stayed where the potentials put them, and those tagged 2 moved as one body. The undoped stacks' and crystalline oxides' values were calculated beforehand in the DFT code, with the same PAW files. A threshold shift is the vacuum step of a blank, which is the same stack with a layer of HfO₂, less this stack's.", "check_against_measurements": "This method missed its check: for six elements, differences between mean shifts were 0.32 V off, where 0.25 was allowed and predicting no change gives 0.44. That supports a large change's direction, and not its size. The other quantities are unchecked. No measured shift was compared for Ba. No measured shift was compared for Lu.", "limits": "There is no silicon channel, gate metal or fixed charge, and the layer was put at the interface by hand. The potentials have no explicit long-range electrostatics. PET-MAD's energies favour large dipoles more than r²SCAN's do, so it probably exaggerates differences between layers. The slab's free faces can set its gap. The melt's height is fixed by an assumed volume for each oxide, which the added thickness mostly repeats.", "note": "This is one small glass. Its step scatters from glass to glass by 0.6 to 1.2 V, depending on the layer, so only the mean of many is a prediction. A state's shares are as the DFT code divides it among the atoms, and another division would give other shares.", "zero_of_the_shifts": "The blank only adds HfO₂ to HfO₂, which should shift nothing, yet its vacuum step lies 0.26 ± 0.05 V from that of the stack with no layer, for an unknown cause. So the zero of these shifts is unsure by about that much, and those from the blank were mostly more negative than the measured ones.", "threshold_shift_of_all_cells_V": {"mean": -1.091, "standard_error": 0.083, "cells": 128, "mean_from_the_stack_with_no_layer": -0.827}, "r2SCAN": {"vacuum_step_hafnia_less_silica_eV": 1.146, "slab_gap_eV": 2.589, "highest_filled_state_shares": {"O": 0.95, "Si": 0.0, "Hf": 0.04, "Lu": 0.0, "Ba": 0.0}, "lowest_empty_state_shares": {"O": 0.7, "Si": 0.28, "Hf": 0.0, "Lu": 0.0, "Ba": 0.02}, "threshold_shift_V": -2.73, "largest_force_left_eV_per_angstrom": 0.066, "dopants": {"Ba": {"effective_coordination_number": 4.99, "oxygen_bond_angstrom": 2.649, "share_of_its_oxygens_on_Si": 0.32, "share_of_its_oxygens_on_Hf": 0.68}, "Lu": {"effective_coordination_number": 5.27, "oxygen_bond_angstrom": 2.187, "share_of_its_oxygens_on_Si": 0.27, "share_of_its_oxygens_on_Hf": 0.73}}, "Si_O_Si_bridges": 45, "oxygens_on_one_Si": 6, "O_O_bonds": 0}, "structure_from_the_learned_potentials": {"cell_angstrom": [10.5, 10.5, 30.0], "elements": "O O Si O O O O Si O O O Si O O O Si O Si Si O O O O O O O Si O Si Si O O O Si O O Si O Si O Si O O O O Si O O Si O Si O O O O Si O O Si O O Si Si O O Si Si O Si Si O O O Hf O Hf O Hf Hf Hf Hf Hf O O O O O Hf O O O O O O O Hf O Hf O Hf O Hf O O Hf O Hf O Hf O O O Hf O O O O Hf O O O O O Hf O Hf Hf O O O Hf O Hf O O O O Hf O Hf O O O O Lu Ba Lu Ba Ba Ba O Ba O O O O O Ba O O O", "tags": "01110110011110011111010011011001010100000110011000001100011110110000110111122212122222121112121122212221112212111122212212121121121111112222212111111111111111111", "positions_angstrom": [[8.967, 6.445, 8.519], [10.335, 10.206, 13.712], [1.151, 3.32, 12.119], [5.075, 6.759, 10.089], [9.405, 0.626, 8.405], [10.365, 4.172, 12.691], [9.178, 4.776, 10.558], [9.169, 3.607, 6.65], [5.308, 5.463, 5.691], [6.456, 3.694, 15.144], [8.712, 7.764, 13.251], [7.75, 6.984, 12.281], [3.697, 7.858, 12.037], [7.286, 8.563, 8.283], [1.901, 3.538, 7.932], [0.704, 0.256, 12.511], [8.237, 0.294, 10.777], [1.988, 4.303, 9.322], [9.52, 10.429, 9.885], [2.844, 9.451, 10.034], [4.008, 9.13, 7.772], [3.545, 4.774, 9.536], [6.119, 5.39, 8.124], [0.86, 5.498, 9.192], [4.442, 0.016, 11.794], [4.288, 3.076, 13.816], [3.455, 10.267, 8.767], [8.417, 2.659, 12.106], [3.288, 9.396, 11.581], [6.698, 5.622, 6.572], [3.082, 10.198, 5.61], [0.249, 0.221, 10.921], [2.336, 0.606, 7.943], [7.562, 1.247, 11.928], [7.866, 4.524, 6.225], [1.186, 1.822, 12.699], [9.377, 0.523, 6.778], [7.292, 7.122, 6.216], [1.704, 3.716, 6.329], [3.676, 7.601, 5.476], [1.979, 0.696, 6.348], [2.027, 9.728, 12.525], [6.142, 7.289, 12.539], [3.804, 6.419, 7.656], [4.608, 0.813, 9.29], [3.899, 3.79, 12.468], [6.277, 1.815, 11.099], [8.884, 2.026, 6.326], [8.414, 7.812, 9.193], [9.402, 3.874, 8.235], [4.685, 5.792, 8.847], [0.396, 0.261, 6.201], [1.351, 3.361, 10.501], [2.343, 4.265, 12.678], [2.661, 4.949, 5.766], [9.754, 5.168, 9.14], [0.123, 4.007, 5.968], [7.281, 0.575, 13.313], [5.081, 2.85, 15.242], [4.615, 5.22, 12.172], [7.901, 7.322, 10.68], [7.172, 8.71, 6.649], [8.862, 4.185, 12.008], [3.913, 2.645, 11.287], [8.358, 9.813, 6.28], [4.127, 9.036, 6.155], [3.829, 6.07, 6.073], [2.122, 2.226, 5.773], [4.876, 6.741, 11.692], [4.795, 1.337, 10.849], [5.762, 9.239, 5.983], [9.626, 8.833, 9.533], [9.335, 4.736, 18.907], [7.814, 3.276, 19.326], [7.227, 1.54, 20.101], [3.937, 9.51, 22.989], [0.436, 5.629, 24.469], [2.184, 1.674, 24.092], [4.014, 8.21, 18.54], [7.433, 4.266, 22.999], [5.566, 5.809, 20.264], [2.186, 6.926, 24.097], [9.175, 5.677, 22.517], [7.437, 8.074, 24.524], [9.173, 0.426, 22.506], [0.435, 8.072, 24.52], [3.968, 9.674, 20.852], [0.435, 4.263, 22.994], [7.64, 3.407, 17.396], [2.402, 9.661, 18.841], [7.383, 9.709, 20.952], [5.688, 8.396, 22.708], [3.942, 1.764, 20.929], [2.184, 5.676, 22.514], [0.303, 7.177, 20.295], [0.511, 8.655, 18.589], [7.433, 2.821, 24.522], [7.435, 9.512, 22.989], [9.182, 3.15, 22.705], [9.192, 5.999, 20.44], [9.184, 8.396, 22.705], [0.434, 9.511, 22.991], [7.43, 0.379, 24.463], [0.511, 4.566, 20.835], [7.663, 8.148, 17.932], [0.464, 10.076, 20.714], [9.181, 1.676, 24.091], [5.683, 3.15, 22.708], [2.385, 0.419, 20.428], [5.686, 5.678, 22.516], [0.568, 3.701, 16.957], [7.903, 9.345, 16.24], [0.568, 3.472, 18.877], [3.97, 4.513, 20.883], [3.936, 0.376, 24.462], [2.187, 3.147, 22.703], [0.435, 2.82, 24.515], [8.979, 0.323, 20.371], [5.682, 0.427, 22.504], [3.936, 8.071, 24.52], [7.509, 4.57, 20.904], [2.185, 8.397, 22.705], [7.119, 6.653, 16.699], [5.687, 6.925, 24.102], [9.086, 9.511, 18.9], [3.919, 2.984, 19.398], [5.683, 1.672, 24.092], [9.647, 7.482, 17.488], [5.759, 4.024, 19.109], [0.427, 0.379, 24.462], [5.623, 0.238, 20.213], [4.937, 6.336, 18.324], [2.166, 6.005, 20.322], [0.632, 9.647, 16.827], [2.083, 7.161, 18.525], [2.01, 1.956, 19.113], [7.432, 5.63, 24.479], [9.184, 6.927, 24.101], [3.932, 2.819, 24.522], [3.935, 4.263, 22.996], [2.182, 0.424, 22.509], [2.387, 4.519, 18.914], [3.935, 5.629, 24.471], [3.929, 7.036, 20.498], [9.902, 8.731, 15.437], [5.808, 9.179, 14.787], [6.031, 4.839, 17.055], [2.832, 0.606, 16.71], [8.006, 1.47, 15.691], [0.689, 7.091, 12.586], [7.937, 5.35, 12.632], [2.411, 5.681, 16.462], [4.768, 1.283, 18.635], [3.964, 8.572, 16.621], [0.536, 6.969, 14.911], [5.223, 1.26, 15.468], [7.484, 6.869, 19.717], [9.243, 5.266, 16.049], [5.878, 9.142, 18.783], [4.222, 3.629, 16.436], [9.607, 2.092, 19.442]]}, "structure_after_r2SCAN": {"cell_angstrom": [10.5, 10.5, 30.0], "elements": "O O Si O O O O Si O O O Si O O O Si O Si Si O O O O O O O Si O Si Si O O O Si O O Si O Si O Si O O O O Si O O Si O Si O O O O Si O O Si O O Si Si O O Si Si O Si Si O O O Hf O Hf O Hf Hf Hf Hf Hf O O O O O Hf O O O O O O O Hf O Hf O Hf O Hf O O Hf O Hf O Hf O O O Hf O O O O Hf O O O O O Hf O Hf Hf O O O Hf O Hf O O O O Hf O Hf O O O O Lu Ba Lu Ba Ba Ba O Ba O O O O O Ba O O O", "tags": "01110110011110011111010011011001010100000110011000001100011110110000110111122212122222121112121122212221112212111122212212121121121111112222212111111111111111111", "positions_angstrom": [[8.967, 6.445, 8.519], [10.319, 10.345, 13.601], [1.171, 3.371, 12.135], [5.065, 6.784, 10.062], [9.405, 0.626, 8.405], [10.352, 4.172, 12.72], [9.254, 4.786, 10.569], [9.169, 3.607, 6.65], [5.308, 5.463, 5.691], [6.725, 4.101, 14.823], [8.847, 7.59, 13.116], [7.776, 6.894, 12.211], [3.74, 7.912, 12.009], [7.286, 8.563, 8.283], [1.901, 3.538, 7.932], [0.743, 0.325, 12.431], [8.228, 0.221, 10.685], [1.992, 4.31, 9.323], [9.549, 10.404, 9.857], [2.866, 9.457, 10.036], [4.008, 9.13, 7.772], [3.555, 4.764, 9.515], [6.119, 5.39, 8.124], [0.86, 5.498, 9.192], [4.478, 0.062, 11.785], [4.343, 3.317, 13.952], [3.455, 10.267, 8.767], [8.521, 2.595, 11.973], [3.331, 9.444, 11.588], [6.698, 5.622, 6.572], [3.082, 10.198, 5.61], [0.285, 0.28, 10.84], [2.336, 0.606, 7.943], [7.603, 1.218, 11.816], [7.866, 4.524, 6.225], [1.254, 1.865, 12.66], [9.377, 0.523, 6.778], [7.292, 7.122, 6.216], [1.704, 3.716, 6.329], [3.676, 7.601, 5.476], [1.979, 0.696, 6.348], [2.045, 9.792, 12.479], [6.195, 7.297, 12.506], [3.804, 6.419, 7.656], [4.608, 0.813, 9.29], [3.931, 3.855, 12.531], [6.331, 1.834, 11.0], [8.884, 2.026, 6.326], [8.414, 7.812, 9.193], [9.402, 3.874, 8.235], [4.685, 5.792, 8.847], [0.396, 0.261, 6.201], [1.373, 3.394, 10.513], [2.36, 4.308, 12.683], [2.661, 4.949, 5.766], [9.754, 5.168, 9.14], [0.123, 4.007, 5.968], [7.359, 0.531, 13.182], [5.482, 3.136, 15.166], [4.6, 5.287, 12.147], [7.865, 7.3, 10.624], [7.172, 8.71, 6.649], [8.866, 4.148, 11.984], [3.987, 2.68, 11.373], [8.358, 9.813, 6.28], [4.127, 9.036, 6.155], [3.829, 6.07, 6.073], [2.122, 2.226, 5.773], [4.904, 6.792, 11.678], [4.828, 1.373, 10.846], [5.762, 9.239, 5.983], [9.659, 8.808, 9.5], [10.09, 5.018, 18.526], [8.572, 3.58, 18.927], [7.994, 1.862, 19.728], [4.702, 9.814, 22.631], [1.201, 5.933, 24.11], [2.949, 1.977, 23.734], [4.724, 8.515, 18.344], [8.198, 4.57, 22.641], [6.305, 6.088, 19.96], [2.951, 7.23, 23.739], [9.94, 5.98, 22.159], [8.202, 8.378, 24.165], [9.938, 0.729, 22.147], [1.2, 8.375, 24.161], [4.728, 9.974, 20.474], [1.2, 4.567, 22.636], [8.335, 3.725, 16.973], [3.135, 9.964, 18.535], [8.126, 10.039, 20.592], [6.453, 8.699, 22.35], [4.732, 2.074, 20.5], [2.949, 5.979, 22.155], [1.04, 7.475, 20.036], [1.254, 8.96, 18.422], [8.198, 3.125, 24.163], [8.2, 9.816, 22.631], [9.947, 3.453, 22.347], [9.96, 6.26, 20.099], [9.949, 8.7, 22.347], [1.199, 9.815, 22.632], [8.194, 0.683, 24.105], [1.247, 4.851, 20.471], [8.368, 8.452, 17.768], [1.224, 10.373, 20.334], [9.946, 1.979, 23.733], [6.448, 3.453, 22.349], [3.164, 0.76, 20.085], [6.451, 5.982, 22.157], [1.342, 4.002, 16.599], [8.573, 9.659, 16.095], [1.331, 3.751, 18.508], [4.704, 4.798, 20.5], [4.702, 0.68, 24.104], [2.952, 3.45, 22.344], [1.2, 3.123, 24.156], [9.726, 0.658, 20.038], [6.447, 0.73, 22.145], [4.7, 8.374, 24.161], [8.311, 4.824, 20.545], [2.95, 8.7, 22.347], [7.805, 7.003, 16.411], [6.452, 7.229, 23.743], [9.815, 9.799, 18.616], [4.685, 3.305, 18.916], [6.448, 1.976, 23.734], [10.363, 7.731, 17.307], [6.549, 4.336, 18.777], [1.192, 0.682, 24.104], [6.373, 0.594, 19.877], [5.623, 6.623, 18.035], [2.924, 6.267, 20.014], [1.349, 9.883, 16.592], [2.805, 7.465, 18.283], [2.766, 2.25, 18.727], [8.197, 5.933, 24.121], [9.949, 7.23, 23.743], [4.697, 3.122, 24.163], [4.7, 4.566, 22.638], [2.947, 0.727, 22.151], [3.108, 4.836, 18.564], [4.7, 5.932, 24.113], [4.683, 7.34, 20.213], [10.516, 8.945, 15.383], [6.486, 9.084, 14.77], [6.715, 5.184, 16.75], [3.465, 0.83, 16.394], [8.397, 1.652, 15.383], [0.783, 7.118, 12.333], [7.82, 5.252, 12.486], [3.124, 6.086, 16.198], [5.559, 1.563, 18.25], [4.568, 8.738, 16.382], [1.077, 7.224, 14.586], [5.774, 1.573, 15.274], [8.209, 7.144, 19.452], [9.961, 5.513, 15.837], [6.598, 9.427, 18.453], [4.818, 3.815, 16.529], [10.357, 2.382, 19.042]]}, "run_times": ["melt and quench of 2 cells with the learned potential PET-MAD, 64 runs (161 atoms): 1,954 to 5,116 s each on 4 vCPUs (AMD EPYC, Intel Xeon).", "r²SCAN relaxation, 128 runs (161 atoms): 110 to 1,022 s each on 16 vCPUs (AMD EPYC, Intel Xeon).", "HSE06 single point, 4 runs (161 atoms): 421 to 685 s each on 16 vCPUs (AMD EPYC, Intel Xeon)."]}